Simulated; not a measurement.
{"material": "amorphous C₈₅B₁₅ at 3.274 g/cm³", "nominal_atomic_percent": {"B": 15.0, "C": 85.0}, "how_its_cells_were_made": "Learned potentials (NEPs) cooled 6 melts of about 100 atoms (starting temperature 5600 to 6400 K) at 12 to 56 K/ps, at the stated density. Of several coolings of each, the amorphous one of lowest energy was annealed by the learned potential PET-MAD. The amorphous ones were 6 from NEP89. VASP, in r²SCAN+rVV10 without spin, then relaxed each glass's atoms at 0 K. Springs hindered gas molecules from forming while it was hot. The density is an input. So fast a quench leaves far more dangling bonds than a real film has, and the composition may really crystallise or unmix.", "cell": "Number 1 of 6. One cell's values scatter about the glass's.", "atoms_in_the_cell": {"B": 16, "C": 88}, "structure": {"method": "A learned potential's quench, last relaxed in r²SCAN+rVV10 by our DFT code.", "cubic_cell_side_angstrom": 8.544, "positions_angstrom": {"B": [[2.08, 6.2, 8.29], [5.12, 2.11, 5.4], [6.73, 7.81, 0.98], [0.53, 4.89, 3.53], [0.02, 1.84, 0.33], [1.64, 6.72, 3.88], [8.34, 2.1, 4.89], [2.04, 4.13, 6.89], [6.58, 3.91, 4.85], [3.83, 1.99, 2.85], [1.25, 7.27, 7.15], [6.16, 7.7, 7.03], [7.9, 6.21, 7.25], [3.82, 0.0, 6.25], [0.1, 3.0, 2.39], [6.12, 1.33, 2.14]], "C": [[4.81, 3.35, 7.88], [7.47, 3.89, 8.09], [3.72, 2.23, 1.24], [7.41, 1.62, 7.52], [0.04, 0.52, 2.88], [2.04, 1.94, 5.87], [3.78, 1.22, 0.18], [7.38, 6.67, 3.55], [8.32, 7.79, 0.75], [6.96, 6.41, 4.97], [4.05, 7.6, 1.36], [3.99, 4.08, 4.34], [2.34, 8.45, 7.29], [6.11, 7.64, 5.45], [8.39, 5.07, 8.22], [1.62, 2.87, 2.32], [1.89, 4.27, 3.0], [5.89, 1.26, 4.34], [6.12, 1.39, 8.24], [6.3, 6.27, 7.49], [0.38, 0.54, 1.35], [8.44, 7.81, 7.75], [1.76, 4.73, 5.45], [7.36, 3.05, 6.9], [5.84, 6.2, 0.31], [0.42, 6.52, 1.59], [2.12, 0.53, 5.96], [4.68, 1.87, 7.68], [8.23, 0.62, 5.5], [4.4, 7.58, 5.18], [3.98, 8.17, 3.81], [1.57, 2.12, 8.34], [4.13, 5.35, 1.86], [2.47, 7.9, 3.28], [4.16, 5.48, 6.75], [1.84, 2.69, 7.02], [7.97, 0.43, 6.95], [6.0, 5.27, 5.19], [4.4, 6.25, 0.68], [6.37, 5.85, 2.69], [0.24, 4.7, 5.15], [3.78, 6.21, 5.4], [4.36, 3.39, 5.57], [2.32, 0.86, 8.44], [6.65, 2.05, 3.35], [6.13, 3.92, 7.38], [1.44, 0.41, 3.61], [1.79, 0.21, 1.08], [2.31, 2.88, 0.95], [4.95, 4.13, 1.93], [6.82, 0.17, 4.72], [8.27, 6.08, 5.71], [5.88, 8.49, 8.37], [6.43, 4.38, 2.51], [6.11, 3.37, 3.54], [3.82, 3.99, 6.84], [8.08, 5.44, 1.07], [4.56, 1.31, 6.44], [2.15, 1.82, 3.36], [2.15, 2.52, 4.59], [0.26, 6.32, 3.11], [6.19, 8.34, 2.33], [2.47, 3.94, 4.36], [2.12, 4.28, 0.72], [4.83, 7.6, 2.67], [1.88, 6.45, 1.3], [7.91, 3.43, 5.54], [6.14, 2.26, 0.92], [7.29, 8.17, 3.35], [2.57, 7.74, 1.77], [4.63, 5.47, 4.41], [4.6, 3.37, 3.21], [6.74, 6.07, 1.28], [3.63, 6.31, 7.9], [3.72, 7.76, 7.61], [7.75, 4.14, 1.85], [4.4, 8.44, 0.22], [1.04, 8.5, 5.08], [7.5, 3.02, 0.8], [8.13, 1.93, 3.35], [4.58, 0.95, 3.71], [5.7, 5.24, 6.68], [1.02, 7.0, 5.6], [4.91, 6.12, 3.0], [4.87, 3.15, 0.87], [1.38, 4.8, 8.16], [2.56, 5.14, 1.88], [2.23, 6.09, 5.12]]}}, "density": {"method": "It's an input.", "g_per_cm3": 3.27}, "pressure": {"method": "The static pressure at that density, in r²SCAN+rVV10 by our DFT code.", "known_error": "It was within 1.5 GPa of VASP's in 19 films. It depends on the quench, and isn't a prediction of a deposited film's stress.", "caution": "Some of these results are doubtful; see the notes after them.", "gpa": 22.7, "notes_on_the_results": {"caution": ["At this density the quenched network is strongly compressed, so the values below aren't those of a film that is free of stress."]}}, "thermal_conductivity": {"method": "Calculated by the harmonic theory of Allen and Feldman, in r²SCAN+rVV10 without spin, by our plane-wave PAW DFT code. That relaxed the cell's atoms again at its volume, to 0.003 eV/Å, and found its force constants by perturbation theory, at 500 eV and the k-point (¼, ¼, ¼). They were interpolated to 4×4×4 wavevectors. The long-ranged forces of the Born charges are left out in this cell, where the filled and empty levels at that k-point, which may be a defect's, lie within 0.5 eV, and the levels there are smeared by 0.05 eV. A mode's diffusivity sums its couplings to the others by the heat flux, and we gave that sum's delta function a Gaussian's standard deviation of 2.9 meV, which is four spacings of the lower half of the modes. The modes have Bose–Einstein statistics, and the structure is frozen at every temperature. Anharmonicity, the long free paths of sound waves, any electrons' heat and a film's interfaces are left out.", "known_error": "It failed its check, and can read far too low. For 17 films of silicon nitride, silicon and carbon at room temperature, it gave a median 0.7 of the measured value, and 0.4 to 1.0 for eight in ten. It told them apart no better than one constant does. Hydrogenated silicon came out at a third of the measured value, and a bulk diamond-like carbon at under a tenth. Three carbon films read 0.8 to 1.5 at room temperature, and 0.4 to 0.9 at 100 K.", "cautions": ["Some of these results are doubtful; see the notes after them."], "at_300_k_w_per_m_k": 2.41, "along_x_y_and_z_at_300_k_w_per_m_k": [2.05, 2.58, 2.61], "by_temperature_w_per_m_k": {"100 K": 0.449, "150 K": 0.925, "200 K": 1.46, "250 K": 1.97, "300 K": 2.41, "400 K": 3.1, "500 K": 3.56, "600 K": 3.87}, "notes_on_the_results": {"cautions": ["In this cell, halving or doubling the Gaussian changes the value at 300 K by 14%.", "In this cell, halving or doubling the Gaussian changes the value at 100 K by 48%."]}}, "run_times": ["r²SCAN+rVV10 relaxation, perturbation theory and Allen–Feldman sums in our DFT code (104 atoms): 252 s on 16 vCPUs (AMD EPYC)."]}